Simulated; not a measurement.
{"formula": "CuCrHfS4", "space_group": "Imma", "property": "surface energy and band edges", "of": {"face": "(0 1 1)", "termination": "half a plane of Cr, with Cu at 0.76 Å beneath it as cut"}, "method": {"name": "r²SCAN on a slab, with HSE06 for the band edges that are marked so", "program": "dft", "known_error": "Magnets with a gap are untested, and on ten faces of other crystals ionisation energies were on average 0.8 eV too low in r²SCAN and 0.4 eV off in HSE06, and up to 1.7 and 1.1 too low."}, "notes": ["The slab was started in the crystal's magnetic order, and no other was tried at the face.", "The band edges given are the crystal's own.", "The surface stress is rough: in our test on one face of a metal, it went from 0.8 to 1.9 N/m with the mesh and the thickness.", "The moments are sizes, for each element's outermost atoms, however deep those lie. Each is within a sphere whose radius is about 0.4 of its atom's shortest bond, so a change in that bond at the face changes the value by that alone.", "The cut leaves half of one plane on each side, and a face that ends in a whole plane can have very different values.", "The cut breaks 6.7 Cr–S (2.44 to 2.45 Å) and 4.5 Cu–S (2.28 Å) bonds per nm², for the two new faces together.", "The slab's atoms weren't shaken in DFT, so any distortion that orders the orbitals at the face may have been missed. In our tests with a U on six faces whose ions have a choice of orbitals, shaking lowered two surface energies, by 12 and 23%.", "The slab is bare and stoichiometric. A learned potential (PET-OMat) chose its cut and starting positions, from which r²SCAN relaxed it, with its middle held. A reconstruction may have been missed.", "The values leave out spin–orbit coupling.", "The remaining notes are on the crystal's structure and ground state.", "r²SCAN can choose the wrong magnetic order, or give one to a crystal that really has none."], "caution": "Some of these results are doubtful; see the notes after them.", "structure": {"cell": {"a": 7.211, "b": 7.183, "c": 10.086}, "sites": [["Cu", "4e", 0, 0.25, 0.6201], ["Cr", "4a", 0, 0, 0], ["Hf", "4c", 0.25, 0.25, 0.25], ["S", "8h", 0, 0.0028, 0.2425], ["S", "8i", 0.2301, 0.25, 0.9995]], "relaxed_in": "r²SCAN", "starting_structure": "a calculated one from the Materials Project", "slab": {"atoms": 84, "thickness_A": 17.6, "surface_cell": {"a": 7.21, "b": 12.38, "gamma": 90.0}}}, "values": {"surface_energy_J_per_m2": 0.74, "ionisation_energy_eV": 4.86, "electron_affinity_eV": 4.38, "ionisation_energy_hse06_eV": 5.18, "electron_affinity_hse06_eV": 4.08, "work_function_eV": 4.95, "gap_at_face_eV": 0.0, "tensile_surface_stress_averaged_over_directions_N_per_m": -0.5, "outer_atoms_move_out_from_slab_middle_A": {"Cr": -0.46}, "moment_within_spheres_of_topmost_atoms_μB": {"Cr": 3.03}, "their_moment_within_spheres_in_the_crystal_μB": {"Cr": 2.76}}, "ground_state": {"method": "r²SCAN", "program": "dft", "energy_above_hull_meV_per_atom": 0, "magnetic_order": "antiferromagnetic"}, "notes_on_the_results": {"notes": ["The slab has no gap. That may be because its faces have states of their own, but also because its d or f electrons have filled other orbitals than in the crystal, so all its values are doubtful.", "HSE06 was run on a mesh that is coarse for a slab with no gap, so its band edges are less sure.", "The remaining notes are on the crystal's structure and ground state.", "Without a U, the gap in r²SCAN of a compound with moments on an open d shell can be several times too narrow."]}, "run_times": {"this_property": ["The learned potential PET-OMat, first guess at the structure, which DFT may not use (28 atoms): 15 s on 4 vCPUs (AMD EPYC).", "The learned potential PET-OMat, screening and relaxations of candidate slabs, 4 runs: from 68 s (at most 96 atoms, 1 face) to 5.3 min (at most 168 atoms, 5 faces) on 16 vCPUs (AMD EPYC), summing to 12 min.", "r²SCAN single point, 17 runs (spin-polarised): from 24 s (28 atoms, 72 k-points) to 10 min (84 atoms, 36 k-points, cell with vacuum) on 16 vCPUs (AMD EPYC), summing to 46 min.", "r²SCAN relaxation in a fixed cell, 7 runs (spin-polarised, cell with vacuum): from 1.9 min (56 atoms, 16 k-points, 5 steps) to 7.5 min (84 atoms, 9 k-points, 8 steps) on 16 vCPUs (AMD EPYC), summing to 32 min.", "r²SCAN single point with band energies, 3 runs (spin-polarised): from 18 s (28 atoms, 32 k-points, bands at 1 k-point) to 5.9 min (84 atoms, 9 k-points, bands at 14 k-points, cell with vacuum) on 16 vCPUs (AMD EPYC), summing to 11 min.", "r²SCAN single point with band energies (28 atoms, 18 k-points, bands at 1 k-point, spin-polarised): 31 s on 4 vCPUs (AMD EPYC).", "HSE06 single point, 4 runs (spin-polarised): from 84 s (28 atoms, 18 k-points) to 15 min (56 atoms, 6 k-points, cell with vacuum) on 16 vCPUs (AMD EPYC), summing to 34 min.", "Together these used 36 vCPU-hours.", "These runs were for 4 cuts of its faces together."]}}